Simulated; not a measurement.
{"formula": "Ba6Ag2N", "space_group": "P2_1/c", "property": "a calculation that gave no result", "of": {"calculation": "the spins' linear response", "settings": {"transition": "Curie", "functional": "r2SCAN"}}, "method": {"name": "the spins' linear response, for the crystal as relaxed in r²SCAN", "program": "dft"}, "notes": ["The remaining notes are on the crystal's structure and ground state.", "r²SCAN can give a metal moments that are too large, or that the real one lacks, and can choose the wrong order."], "caution": "The crystal's structure or ground state is in some doubt; see the notes after the results.", "structure": {"cell": {"a": 7.83, "b": 8.474, "c": 13.491, "beta": 124.76}, "sites": [["Ba", "4e", 0.1291, 0.0259, 0.2345], ["Ba", "4e", 0.2165, 0.7131, 0.0522], ["Ba", "4e", 0.3444, 0.1681, 0.0532], ["Ag", "4e", 0.2854, 0.0932, 0.748], ["N", "2a", 0, 0, 0]], "relaxed_in": "r²SCAN", "starting_structure": "a calculated one from the Alexandria database"}, "ground_state": {"method": "r²SCAN", "program": "dft", "energy_above_hull_meV_per_atom": 14, "magnetic_order": "ferromagnetic", "kind_of_order_is_decided_in_this_method": false}, "notes_on_the_results": {"notes": ["The calculation in r²SCAN gave no ordering temperature. On the response's finer mesh some of its spins lose over half of their moment, which makes it another magnetic state, so there are no values.", "The remaining notes are on the crystal's structure and ground state.", "The magnetic order is undecided, since a rougher run with opposed spins, which are slight within the atomic spheres, ended near or below parallel spins and wasn't followed up.", "A distortion to a lower symmetry shifts atoms by up to 0.03 Å, which is averaged out in the structure that is given."]}, "run_times": {"this_calculation": ["r²SCAN single point (18 atoms, 24 k-points, spin-polarised, light settings): 43 s on 16 vCPUs (Intel Xeon).", "r²SCAN single point with exchange couplings (18 atoms, 126 k-points, spin-polarised): 2.9 h on 32 vCPUs (Intel Xeon).", "Together these used 93 vCPU-hours."]}}